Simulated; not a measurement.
{"formula": "SrAl4Sb2O12", "space_group": "I4/m", "property": "relaxed structure and formation energy", "method": {"name": "r²SCAN", "program": "dft", "known_error": "On oxides and halides in our tests, it missed measured formation enthalpies by 0.07 eV per atom and volumes by 1% on average. Its competing phases and elements may have used any of our builds. Put on one zero, their energies agreed within 0.13 meV per atom in nine of ten, but about one magnetic run in fifty ended in another state."}, "notes": ["A learned potential took the relaxation's first steps, and DFT finished it. No distortion of lower symmetry was looked for, except any that an order of spins or orbitals brings, so the crystal may be unstable against one.", "The values with spin–orbit coupling rest on a further run, with no atom moved. All the others leave it out.", "The hull is built from a list of measured and predicted phases of these elements, in the same method. Most of those were relaxed by a learned potential and then loosely by DFT, which in a few left the potential's cell as it was.", "A label such as O1 counts that element's sites, in the structure's order.", "The formation energy is relative to fcc Sr (ferromagnetic in r²SCAN, unlike the real metal; the moments lower that metal by about 8 meV per Sr atom), fcc Al, rhombohedral Sb and O₂ molecules.", "Our list of phases has no other structure of this formula, so none was compared.", "The gap in r²SCAN is typically 20 to 30% too narrow, by our tests."], "structure": {"cell": {"a": 9.792, "c": 8.779}, "sites": [["Sr", "4e", 0, 0, 0.224], ["Al", "16i", 0.1489, 0.3334, 0.1658], ["Sb", "8h", 0.1648, 0.6488, 0], ["O", "8h", 0.1489, 0.1981, 0], ["O", "8h", 0.1584, 0.4513, 0], ["O", "16i", 0.0395, 0.6679, 0.174], ["O", "16i", 0.1543, 0.1986, 0.3304]], "relaxed_in": "r²SCAN", "before_relaxation": {"source": "a guess, made by putting other elements into another crystal's structure, and relaxing or resizing it with learned potentials", "space_group": "I4/m", "cell": {"a": 9.813, "c": 8.777}, "sites": [["Sr", "4e", 0, 0, 0.2265], ["Al", "16i", 0.1486, 0.3332, 0.1658], ["Sb", "8h", 0.1655, 0.6484, 0], ["O", "8h", 0.149, 0.1982, 0], ["O", "8h", 0.159, 0.451, 0], ["O", "16i", 0.0398, 0.6676, 0.174], ["O", "16i", 0.1544, 0.1984, 0.3298]]}}, "values": {"formation_energy_eV_per_atom": -2.726, "energy_above_hull_meV_per_atom": 1, "cohesive_energy_eV_per_atom": 5.64, "band_gap_eV": 4.23, "gap_is_direct": true, "least_direct_gap_eV": 4.23, "density_g_per_cm3": 4.98, "volume_Å3_per_atom": 11.08, "magnetic_order": "none", "formation_energy_with_spin_orbit_eV_per_atom": -2.722, "band_gap_with_spin_orbit_eV": 4.23, "least_direct_gap_with_spin_orbit_eV": 4.23, "dimensions_of_bonding": 3, "is_polar": false, "nearest_neighbours_Å": {"Al–O": 1.85, "Sb–O": 1.93, "Sr–O": 2.63}, "neighbours": {"Sr": "8 O (4 at 2.63 and 4 at 3.12 Å) [4 more O at 3.30 Å]", "Al": "6 O at 1.85 to 1.97 Å [AlO₆ octahedron, angles 81 to 100°]", "Sb": "6 O at 1.93 to 2.01 Å [SbO₆ octahedron, angles 81 to 102°]", "O1": "2 Al at 1.97 Å, 1 Sb at 2.01 Å and 2 Sr at 3.12 Å", "O2": "2 Al at 1.86 Å and 1 Sb at 1.93 Å", "O3": "2 Al at 1.85 and 1.89 Å and 1 Sb at 1.97 Å", "O4": "2 Al at 1.95 and 1.96 Å, 1 Sb at 2.00 Å and 1 Sr at 2.63 Å"}, "shortest_distances_of_other_pairs_Å": {"Al–Al": 2.91, "Al–Sb": 2.93, "Sr–Al": 3.61, "Sr–Sr": 3.93}, "lowest_mixture_of_other_formulas": [{"formula": "Al2O3", "space_group": "R-3c", "share_of_atoms": 0.526, "formation_energy_eV_per_atom": -3.308, "structure_is_from": "the Materials Project"}, {"formula": "SrSb2O6", "space_group": "P-31m", "share_of_atoms": 0.474, "formation_energy_eV_per_atom": -2.081, "structure_is_from": "the Materials Project"}], "energy_above_that_mixture_meV_per_atom": 1}, "notes_on_the_results": {"notes": ["Through its 8 O, Sr shares a face with 1 Sr, edges with 4 Al, and corners with 8 Al and 8 Sb. Through its 6 O, Al shares edges with 1 Sr, 2 Al and 2 Sb, and corners with 2 Sr, 2 Al (Al–O–Al 133°) and 2 Sb. Through its 6 O, Sb shares edges with 4 Al, and corners with 4 Sr and 4 Al.", "The relaxed crystal is itself among the listed phases, one built by analogy with a form of BaAl₄Sb₂O₁₂.", "No moments survive from a start with parallel spins.", "The band gap is direct, at Γ."]}, "run_times": {"relaxation_and_ground_state": ["The learned potential PET-MAD, first guess at the structure, which DFT may not use (38 atoms): 15 s on 4 vCPUs (AMD EPYC).", "r²SCAN single point, 2 runs (38 atoms): 9 s (96 k-points) and 10 s (3×3×3 k-mesh, spin-polarised) on 16 vCPUs (AMD EPYC).", "r²SCAN single point (38 atoms, 3×3×3 k-mesh): 11 s on 4 vCPUs (AMD EPYC).", "r²SCAN relaxation (38 atoms, 3×3×3 k-mesh, 5 steps): 8 s on 16 vCPUs (AMD EPYC).", "r²SCAN single point with band energies (38 atoms, 3×3×3 k-mesh, bands at 46 k-points): 16 s on 16 vCPUs (AMD EPYC).", "r²SCAN single point with band energies (38 atoms, 3×3×3 k-mesh, bands at 3 k-points): 12 s on 4 vCPUs (AMD EPYC).", "r²SCAN+SOC single point with band energies (38 atoms, 3×3×3 k-mesh, bands at 8 k-points): 12 s on 16 vCPUs (AMD EPYC).", "Together these used 17 vCPU-minutes."]}}